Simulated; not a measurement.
{"material": "amorphous B₃₇N₃₁Si₁₇H₁₅ at 2.636 g/cm³", "nominal_atomic_percent": {"B": 37.0, "H": 15.0, "N": 31.0, "Si": 17.0}, "how_its_cells_were_made": "Learned potentials (NEPs) cooled 6 melts of about 113 atoms (starting temperature 3500 to 3800 K) at 7.7 to 8.3 K/ps, at the stated density. Of several coolings of each, the amorphous one of lowest energy was annealed by the learned potential PET-MAD. The amorphous ones were 2 from NEP89 and 1 from the NEP fitted to PBEsol. VASP, in r²SCAN+rVV10 without spin, then relaxed each glass's atoms at 0 K. Springs hindered gas molecules from forming while it was hot. The density is an input. So fast a quench leaves far more dangling bonds than a real film has, and the composition may really crystallise or unmix.", "cell": "Number 2 of 3. One cell's values scatter about the glass's.", "atoms_in_the_cell": {"B": 42, "H": 17, "N": 35, "Si": 19}, "structure": {"method": "A learned potential's quench, last relaxed in r²SCAN+rVV10 by our DFT code.", "cubic_cell_side_angstrom": 9.802, "positions_angstrom": {"B": [[5.17, 1.56, 5.89], [9.47, 6.05, 7.49], [4.55, 8.94, 2.2], [7.57, 8.74, 8.83], [6.87, 4.04, 2.66], [1.74, 6.86, 7.41], [7.02, 3.83, 4.67], [5.96, 1.88, 8.21], [3.75, 9.79, 7.24], [5.32, 5.88, 6.97], [7.16, 0.87, 2.57], [0.22, 1.75, 8.41], [1.56, 1.15, 7.6], [0.38, 7.69, 9.49], [3.44, 6.68, 5.36], [2.42, 7.75, 3.27], [1.92, 0.43, 3.63], [5.7, 4.77, 9.31], [3.55, 5.1, 7.62], [2.29, 9.08, 9.14], [8.93, 4.95, 8.86], [3.02, 1.76, 5.49], [1.37, 1.36, 1.71], [9.55, 8.45, 7.13], [9.72, 0.21, 5.16], [3.15, 7.37, 0.98], [7.38, 4.27, 8.65], [8.52, 4.21, 3.18], [3.55, 4.15, 5.91], [1.69, 8.42, 5.52], [8.57, 6.3, 6.15], [8.66, 1.83, 2.27], [1.09, 3.12, 8.89], [1.6, 5.22, 4.42], [0.5, 4.56, 0.05], [9.32, 0.16, 2.83], [6.76, 9.79, 1.17], [5.67, 0.98, 3.49], [1.86, 5.66, 9.72], [6.41, 3.08, 9.35], [3.95, 9.14, 4.74], [0.89, 4.76, 8.14]], "H": [[8.72, 6.18, 8.64], [8.37, 7.39, 5.76], [3.35, 3.84, 7.34], [4.15, 1.82, 0.66], [0.54, 3.32, 0.34], [3.49, 3.29, 1.6], [5.29, 1.01, 8.9], [1.09, 6.71, 0.08], [9.1, 2.08, 7.71], [2.05, 1.4, 0.73], [1.29, 7.69, 2.82], [7.16, 4.06, 7.41], [4.98, 6.08, 2.23], [2.06, 0.33, 2.29], [2.34, 3.03, 9.12], [6.33, 6.55, 4.12], [5.93, 1.27, 4.79]], "N": [[4.24, 2.82, 5.49], [6.55, 7.63, 8.92], [5.39, 9.2, 1.02], [8.36, 9.05, 7.64], [7.73, 9.71, 0.04], [2.74, 6.28, 3.97], [9.73, 0.9, 1.59], [3.45, 8.04, 2.2], [9.23, 2.77, 3.33], [0.95, 8.99, 9.71], [0.47, 0.45, 3.88], [2.83, 5.98, 0.99], [6.29, 1.46, 6.89], [2.23, 5.68, 8.19], [0.43, 7.36, 7.93], [6.66, 8.72, 5.71], [4.47, 7.79, 5.19], [2.58, 0.2, 8.06], [2.59, 1.8, 4.01], [4.06, 5.53, 6.15], [6.0, 3.66, 3.74], [1.92, 1.93, 6.46], [4.81, 9.0, 7.72], [8.55, 0.95, 5.49], [0.46, 8.97, 5.98], [4.85, 5.31, 8.28], [2.16, 4.28, 5.42], [3.29, 8.09, 9.54], [4.02, 3.83, 2.29], [2.28, 7.31, 6.19], [9.45, 3.64, 5.78], [4.94, 9.46, 3.54], [2.48, 8.94, 4.32], [1.46, 4.44, 2.87], [3.95, 0.53, 5.84]], "Si": [[8.83, 7.1, 1.21], [7.44, 0.2, 6.48], [8.5, 2.56, 4.94], [5.5, 7.84, 6.65], [4.97, 8.44, 9.32], [4.52, 2.66, 3.66], [6.15, 8.05, 4.22], [7.01, 5.17, 6.19], [7.12, 6.2, 9.73], [4.32, 2.38, 9.1], [9.74, 5.08, 1.94], [5.48, 4.84, 1.53], [7.88, 8.62, 2.72], [1.12, 3.42, 6.5], [9.41, 5.18, 4.84], [1.26, 2.69, 3.14], [7.12, 2.43, 1.24], [2.94, 5.25, 2.53], [9.48, 0.46, 9.7]]}}, "density": {"method": "It's an input.", "g_per_cm3": 2.64}, "pressure": {"method": "The static pressure at that density, in r²SCAN+rVV10 by our DFT code.", "known_error": "It was within 1.5 GPa of VASP's in 19 films. It depends on the quench, and isn't a prediction of a deposited film's stress.", "gpa": 6.8}, "thermal_conductivity": {"method": "Calculated by the harmonic theory of Allen and Feldman, in r²SCAN+rVV10 without spin, by our plane-wave PAW DFT code. That relaxed the cell's atoms again at its volume, to 0.003 eV/Å, and found its force constants by perturbation theory, at 500 eV and the k-point (¼, ¼, ¼). They were interpolated to 4×4×4 wavevectors. The long-ranged forces of the Born charges are left out in this cell, and the levels there are smeared by 0.05 eV. A mode's diffusivity sums its couplings to the others by the heat flux, and we gave that sum's delta function a Gaussian's standard deviation of 2 meV, which is four spacings of the lower half of the modes. The modes have Bose–Einstein statistics, and the structure is frozen at every temperature. Anharmonicity, the long free paths of sound waves, any electrons' heat and a film's interfaces are left out.", "known_error": "It failed its check, and can read far too low. For 17 films of silicon nitride, silicon and carbon at room temperature, it gave a median 0.7 of the measured value, and 0.4 to 1.0 for eight in ten. It told them apart no better than one constant does. Hydrogenated silicon came out at a third of the measured value, and a bulk diamond-like carbon at under a tenth. Three carbon films read 0.8 to 1.5 at room temperature, and 0.4 to 0.9 at 100 K.", "cautions": ["Some of these results are doubtful; see the notes after them."], "at_300_k_w_per_m_k": 1.18, "along_x_y_and_z_at_300_k_w_per_m_k": [1.23, 1.11, 1.2], "by_temperature_w_per_m_k": {"100 K": 0.405, "150 K": 0.666, "200 K": 0.881, "250 K": 1.05, "300 K": 1.18, "400 K": 1.37, "500 K": 1.48, "600 K": 1.55}, "notes_on_the_results": {"cautions": ["In this cell, halving or doubling the Gaussian changes the value at 100 K by 15%.", "Its response to a field was very uneven, or off by over 10% by the program's estimate, so it was run again without the field."]}}, "notes_on_the_results": {"remarks": ["3 of the 6 melts ended with crystallites or stacked layers, and are left out."]}, "run_times": ["r²SCAN+rVV10 relaxation, perturbation theory with a field and Allen–Feldman sums in our DFT code (113 atoms): 457 s on 16 vCPUs (AMD EPYC).", "r²SCAN+rVV10 relaxation, perturbation theory and Allen–Feldman sums in our DFT code (113 atoms): 403 s on 16 vCPUs (AMD EPYC)."]}